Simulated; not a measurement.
{"formula": "PtInGe", "space_group": "R-3m", "property": "optical response and colour of a metal", "method": {"name": "r²SCAN", "program": "dft", "known_error": "In our tests on 21 metals, its reflectance near 633 nm missed the measured one by 4 percentage points in the median, but by 19 to 28 in copper, TiN and AuAl₂, and in an earlier test by 38 in VN."}, "notes": ["The spectrum is that of independent particles, without local fields or spin–orbit coupling. The free electrons' damping isn't calculated, but taken as 0.1 eV. The transitions between bands are smeared by 0.1 eV, and their lifetimes, which would smooth peaks and dips, are left out.", "A reflectance is a flat surface's at normal incidence, and the colour is that of its mirror reflection in daylight. They and ε are means over polarisations. The film is free-standing and has that mean ε, and the sunlight is AM1.5G. The sphere is far smaller than the wavelength, and a value for a range is a mean over photon energy. The dip is the lowest clear local minimum from 390 to 750 nm, and its place is only rough.", "The lowest plasmon is taken as the first energy at which ε₁ rises through zero with an ε₂ under 2, or under 5 if that zero is sharp. The strongest peak of energy loss can lie far higher. Over 8 eV ε₁ often grazes zero, so the plasmon can be many eV wide, and another zero could have counted. Its energy hasn't been tested against measurement."], "caution": "The crystal's structure or ground state is in some doubt; see the notes after the results.", "values": {"unscreened_plasma_energy_of_free_electrons_eV": 6.49, "polarisation_of_plasmon_and_onset": "none, as they are those of the mean ε", "lowest_plasmon_eV": 14.05, "interband_onset_eV": null, "reflectance_percent": {"450 nm": 56, "550 nm": 50, "633 nm": 57, "650 nm": 59}, "permittivity_at_633_nm": {"ε1": -5.3, "ε2": 13}, "dip_in_reflectance": {"wavelength_nm": 540, "reflectance_percent": 50}, "interband_ε2": {"0.5 eV": 48, "0.75 eV": 32, "1 eV": 26, "1.25 eV": 24, "1.5 eV": 18, "2 eV": 13, "3 eV": 14, "5 eV": 6.9}, "plasmonic_quality_−ε1/ε2_at_633_nm": 0.4, "colour_CIELAB": {"L*": 77, "a*": 4, "b*": -4, "C*": 6}, "sunlight_absorbed_by_an_opaque_piece_percent": 33, "daylight_through_a_10_nm_film_percent": 29, "width_of_hyperbolic_range_eV": 0.0, "absorption_of_a_small_sphere_in_water_um2_per_um3": {"400 to 700 nm": 17, "700 to 1350 nm": 4.9}, "mean_interband_ε2_from_800_to_2500_nm": 28}, "structure": {"cell": {"a": 4.369, "c": 21.706}, "sites": [["Pt", "6c", 0, 0, 0.2413], ["In", "6c", 0, 0, 0.374], ["Ge", "6c", 0, 0, 0.1244]], "relaxed_in": "r²SCAN", "starting_structure": "a calculated one from the Alexandria database"}, "ground_state": {"method": "r²SCAN", "program": "dft", "energy_above_hull_meV_per_atom": 38, "magnetic_order": "none"}, "notes_on_the_results": {"notes": ["The mean ε₁ first rises through zero at 4.75 eV, but with an ε₂ of 6.4 that is too damped to count as a plasmon. The lowest zero that is sharp, or has little loss, is the plasmon at 14.05 eV.", "Up to 8 eV, the mean ε₂ of the transitions between bands has local peaks of 17 at 2.5 eV and 8.3 at 5.9 eV. It is already over 1 at 0.3 eV, the lowest energy that is looked at, so no onset is given. A clear window, in which it stays under 1 just above the plasmon, is looked for only where the plasmon lies under 5 eV.", "The absorption of a small sphere of it in water has no strong, clear peak between 0.5 and 5 eV, but rises to 59 μm² per μm³ by 5 eV. The sphere's plasmon needs ε₁ near −3.5 and a small ε₂.", "From 4.67 eV to 5.76 eV, ε₁ is negative for one polarisation and positive for another. But to count as hyperbolic it has to be larger in size than ε₂ in both, and no such range is 0.05 eV wide. Within that stretch it comes nearest at 5.51 eV, where ε is 0.43 + 7.6i across c and −0.43 + 7.7i along c.", "The remaining notes are on the crystal's structure and ground state.", "Another structure of this formula, one from Alexandria in space group P4/nmm, lies 13 meV per atom below the crystal."]}, "run_times": {"this_property": ["r²SCAN single point with independent-particle optics (6 atoms, 500 k-points, 91 bands, k·p interpolation between the k-points): 47 s on 4 vCPUs (AMD EPYC)."]}}